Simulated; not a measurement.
{"formula": "KPb2LaBr8", "space_group": "P2/m", "property": "spin–orbit splittings at the band edges", "method": {"name": "r²SCAN with spin–orbit coupling", "program": "dft", "known_error": "In our tests on 11 semiconductors with no atom heavier than tellurium, r²SCAN's split-off energies were typically 5% under the measured ones (in Carrier and Wei, arXiv:cond-mat/0403409), while its gaps are usually too narrow, and its spin splittings have had only one test against measurement (Sakano et al., arXiv:1205.3005)."}, "notes": ["The bands, and so the gap, were made self-consistent with spin–orbit coupling, with no atom moved.", "The crystal has an inversion, which with time reversal keeps every level twofold, so no band's spins are split.", "Coordinates of k are in the reciprocal axes of the conventional cell.", "The remaining notes are on the crystal's structure and ground state.", "Without spin–orbit coupling, the gap in r²SCAN+rVV10 of a halide of Tl or Pb is typically about 10% too narrow.", "With spin–orbit coupling a gap in r²SCAN+rVV10 is usually too narrow, so it needn't be nearer the real one than the gap without."], "structure": {"cell": {"a": 6.838, "b": 9.137, "c": 7.143, "beta": 90.54}, "sites": [["K", "1a", 0, 0, 0], ["Pb", "2l", 0.5, 0.2439, 0.5], ["La", "1b", 0, 0.5, 0], ["Br", "2m", 0.2556, 0, 0.63], ["Br", "2n", 0.2381, 0.5, 0.6545], ["Br", "4o", 0.2573, 0.269, 0.1458]], "relaxed_in": "r²SCAN+rVV10", "starting_structure": "a calculated one from the Alexandria database"}, "values": {"r²SCAN_gap_without_the_coupling_eV": 3.45, "r²SCAN_gap_with_the_coupling_eV": 2.84, "valence_top_at": "near k = (0.5, 0.17, 0)", "conduction_bottom_at": "zone-boundary point k = (0.5, 0, 0)", "valence_spin_splitting_meV": 0, "valence_spin_splitting_coefficient_α_eV_Å": 0, "conduction_spin_splitting_meV": 0, "conduction_spin_splitting_coefficient_α_eV_Å": 0}, "ground_state": {"method": "r²SCAN+rVV10", "program": "dft", "energy_above_hull_meV_per_atom": 80, "magnetic_order": "none"}, "notes_on_the_results": {"notes": ["Without the coupling, the conduction edge at the zone-boundary point k = (0.5, 0, 0) has three levels within 319 meV. With it, the second pair of levels there lies 749 meV higher than the first, and the third 852 meV higher. The closest fit to one threefold level has a split-off energy of 750 meV. That doesn't count as a value, since levels so far apart may be unrelated, and fit by chance.", "Without the coupling, the valence edge isn't a threefold level that lies clear of the other bands, so it gets no split-off energy."]}, "run_times": {"this_property": ["r²SCAN single point, 2 runs (12 atoms): 12 s (24 k-points) and 34 s (96 k-points) on 4 vCPUs (Intel Xeon).", "r²SCAN single point with band energies, 2 runs (12 atoms, 24 k-points): 8 s (bands at 64 k-points) and 12 s (bands at 40 k-points) on 16 vCPUs (Intel Xeon).", "r²SCAN single point with band energies (12 atoms, 24 k-points, bands at 10 k-points): 14 s on 4 vCPUs (Intel Xeon).", "r²SCAN+SOC single point with band energies (12 atoms, 24 k-points, with a search for the band edges over many further k-points): 9 s on 16 vCPUs (AMD EPYC).", "Together these used 12 vCPU-minutes."]}}